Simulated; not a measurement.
{"formula": "KInF4", "space_group": "Pnma", "property": "band gap under pressure", "method": {"name": "r²SCAN, from cells of slightly less and more volume with the shape and atoms relaxed, at 0 K", "program": "dft", "known_error": "In our tests of r²SCAN on nine mostly stiff crystals without moments, the gap's dE/d ln V was on average 1.0 eV from the measured one and its dE/dP 7 meV per GPa, though a soft crystal's error per GPa can be many times that."}, "notes": ["The remaining notes are on the crystal's structure and ground state.", "The gap of a halide in r²SCAN is typically 25 to 35% too narrow, by our tests."], "caution": "Some of these results are doubtful; see the notes after them.", "structure": {"cell": {"a": 12.473, "b": 7.926, "c": 8.183}, "sites": [["K", "4c", 0.0097, 0.25, 0.1225], ["K", "4c", 0.0304, 0.25, 0.6256], ["In", "8d", 0.2459, 0.5013, 0.373], ["F", "4c", 0.2902, 0.25, 0.3186], ["F", "4c", 0.303, 0.25, 0.9256], ["F", "8d", 0.0879, 0.055, 0.3593], ["F", "8d", 0.0964, 0.0578, 0.89], ["F", "8d", 0.242, 0.0627, 0.6231]], "relaxed_in": "r²SCAN", "starting_structure": "a calculated one from the Materials Cloud three-dimensional crystals database, as copied in the data set Massive Atomic Diversity"}, "values": {"gap_slope_with_pressure_meV_per_GPa": 28.6, "gap_slope_with_log_volume_eV": -0.87, "least_direct_gap_slope_with_log_volume_eV": -1.07, "hydrostatic_bulk_modulus_GPa": 30.5}, "ground_state": {"method": "r²SCAN", "program": "dft", "energy_above_hull_meV_per_atom": 1, "band_gap_eV": 5.43, "magnetic_order": "none"}, "notes_on_the_results": {"notes": ["With 2% less and more volume (steps of 0.02 in ln V), and the shape and atoms relaxed, the pressure changes by +0.65 and −0.57 GPa, which is a bulk modulus of 30.5 GPa. Each 1% of volume changes a by 0.50%, b by 0.23% and c by 0.27%.", "The r²SCAN gap changes by +18 meV when squeezed and by −17 meV when stretched, so dE/d ln V is −0.87 eV and dE/dP is 28.6 meV per GPa.", "The least direct gap changes by +21 meV when squeezed and by −21 meV when stretched, so its dE/d ln V is −1.07 eV and its dE/dP is 35.1 meV per GPa.", "A slope of under 1 eV in the volume is within the method's error, so even its sign is unsure."]}, "run_times": {"this_property": ["r²SCAN relaxation in a fixed cell, 8 runs (48 atoms, 75 k-points): from 31 s (1 step) to 95 s (2 steps) on 16 vCPUs (Intel Xeon), summing to 7.4 min.", "r²SCAN single point with band energies, 3 runs (48 atoms, 18 k-points, bands at 20 k-points): 21 to 24 s each on 16 vCPUs (Intel Xeon), summing to 66 s.", "Together these used 2.3 vCPU-hours."]}}